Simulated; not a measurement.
{"material": "amorphous Al₅₆Nb₄₄ oxide", "nominal_atomic_percent": {"Al": 19.05, "Nb": 14.97, "O": 65.99}, "how_its_cells_were_made": "The learned potential PET-MAD-S 1.6 cooled 6 melts of about 100 atoms (starting temperature 3100 to 4000 K) at 67 to 87 K/ps, with its pressure corrected to DFT's, to 45% of their starting temperature, and then to 300 K in a few ps. VASP, in r²SCAN+rVV10 without spin, then relaxed each glass's atoms and volume at 0 K. Springs kept the hot anions from pairing. So fast a quench leaves more disorder than a real glass has, and the composition may really crystallise or unmix.", "cell": "Number 1 of 6. One cell's values scatter about the glass's.", "atoms_in_the_cell": {"Al": 19, "Nb": 15, "O": 66}, "structure": {"method": "A learned potential's quench, last relaxed in r²SCAN+rVV10 by our DFT code.", "cubic_cell_side_angstrom": 10.814, "positions_angstrom": {"Al": [[1.63, 7.74, 5.2], [1.93, 6.08, 9.99], [0.53, 0.76, 10.45], [3.74, 2.42, 5.99], [2.61, 1.34, 9.02], [8.7, 0.69, 5.38], [9.71, 3.72, 6.09], [3.82, 5.22, 4.15], [8.29, 10.75, 10.27], [3.93, 8.37, 3.99], [3.5, 4.52, 1.46], [6.78, 4.25, 4.51], [10.28, 6.04, 8.86], [5.25, 4.69, 6.98], [9.15, 2.63, 0.51], [8.15, 5.7, 6.74], [10.7, 6.95, 1.26], [3.73, 1.17, 0.82], [6.3, 5.9, 1.76]], "Nb": [[0.49, 3.79, 2.89], [5.63, 10.79, 5.44], [1.56, 8.99, 8.26], [9.53, 8.67, 6.81], [7.87, 7.87, 10.54], [8.77, 6.69, 3.49], [8.5, 9.59, 2.93], [0.66, 1.31, 6.92], [5.75, 1.7, 8.57], [5.62, 9.66, 1.46], [2.02, 9.11, 0.61], [6.15, 2.58, 1.82], [1.88, 0.26, 3.44], [7.11, 4.85, 9.75], [1.93, 4.82, 6.78]], "O": [[1.24, 5.47, 8.45], [9.37, 0.13, 3.84], [2.28, 7.86, 9.77], [1.4, 0.67, 5.39], [0.25, 6.01, 10.57], [9.04, 6.06, 5.13], [7.33, 5.34, 3.22], [5.07, 9.06, 5.12], [2.29, 8.24, 6.79], [5.21, 2.88, 6.9], [10.21, 3.74, 4.35], [3.12, 5.19, 10.78], [1.18, 6.0, 5.66], [8.55, 3.72, 10.11], [7.93, 2.1, 1.63], [0.65, 3.36, 6.62], [5.53, 0.82, 1.11], [4.14, 1.0, 5.05], [2.66, 2.07, 7.35], [6.57, 10.14, 3.13], [3.08, 3.87, 5.21], [5.89, 3.48, 9.27], [6.69, 5.35, 7.79], [9.59, 4.97, 7.49], [0.73, 9.83, 10.21], [8.29, 9.28, 9.31], [9.87, 8.24, 2.64], [7.9, 4.03, 5.83], [6.35, 6.33, 10.7], [7.21, 1.08, 9.47], [1.16, 2.02, 3.17], [10.57, 3.27, 1.28], [8.52, 6.31, 9.46], [3.68, 10.03, 0.59], [0.77, 1.55, 8.86], [5.57, 0.23, 7.31], [3.2, 6.86, 4.47], [9.65, 1.03, 10.69], [7.41, 7.38, 1.81], [10.65, 7.77, 8.25], [8.0, 8.32, 4.25], [7.06, 1.13, 5.1], [4.17, 2.88, 1.29], [8.48, 10.16, 6.44], [10.72, 8.32, 5.43], [10.26, 5.75, 2.51], [6.53, 4.23, 0.94], [9.66, 1.84, 6.31], [2.32, 9.19, 4.15], [3.42, 0.64, 2.61], [4.58, 8.39, 2.38], [3.66, 5.2, 7.45], [8.18, 7.45, 7.0], [6.0, 2.96, 3.59], [5.39, 5.1, 5.22], [4.29, 1.41, 9.66], [2.13, 1.36, 0.02], [1.55, 7.6, 1.53], [2.65, 10.45, 8.47], [4.69, 5.41, 2.5], [0.15, 10.24, 7.45], [9.58, 7.92, 0.31], [1.09, 10.33, 1.87], [2.27, 4.59, 2.78], [6.03, 8.83, 10.71], [7.94, 9.96, 1.03]]}}, "density": {"method": "The volume that VASP's r²SCAN+rVV10 gave after the learned potential's quench.", "known_error": "It was 4% from the measured density (root mean square) in 45 oxide glasses and dense films.", "g_per_cm3": 3.89}, "thermal_conductivity": {"method": "Calculated by the harmonic theory of Allen and Feldman, in r²SCAN+rVV10 without spin, by our plane-wave PAW DFT code. That relaxed the cell's atoms again at its volume, to 0.003 eV/Å, and found its force constants by perturbation theory, at 500 eV and Γ. They were interpolated to 4×4×4 wavevectors, with the long-ranged forces of the Born charges. A mode's diffusivity sums its couplings to the others by the heat flux, and we gave that sum's delta function a Gaussian's standard deviation of 1.3 meV, which is four spacings of the lower half of the modes. The modes have Bose–Einstein statistics, and the structure is frozen at every temperature. Anharmonicity, the long free paths of sound waves, any electrons' heat and a film's interfaces are left out.", "known_error": "It usually reads low, and it failed its check on films. For about 55 bulk oxide glasses at room temperature, it gave a median 0.8 of the measured value, and 0.65 to 1.1 for eight in ten. About a quarter of those were measured as diffusivities, which we multiplied by our own heat capacities. For 19 oxide and nitride films the median was 0.8 too, but that range was 0.5 to 1.6, and it predicted the changes between one laboratory's films no better than assuming none. In–Zn and In–Ga–Zn oxides read 0.45 to 0.75, and no oxide of Hf or Zr could be checked. Other temperatures are nearly unchecked, and the cold values can be much lower still, as Si₃N₄'s was at 100 K.", "cautions": ["Some of these results are doubtful; see the notes after them."], "at_300_k_w_per_m_k": 0.909, "along_x_y_and_z_at_300_k_w_per_m_k": [0.883, 0.906, 0.937], "by_temperature_w_per_m_k": {"100 K": 0.41, "150 K": 0.592, "200 K": 0.729, "250 K": 0.832, "300 K": 0.909, "400 K": 1.01, "500 K": 1.07, "600 K": 1.11}, "notes_on_the_results": {"cautions": ["In this cell, some interpolated modes away from Γ are imaginary, and are left out."]}}, "dielectric_response": {"method": "Perturbation theory in r²SCAN+rVV10 by our DFT code, on a shifted 2×2×2 mesh, with the ions' part from the harmonic modes at Γ. One soft mode can dominate that part in a cell.", "known_error": "These weren't themselves checked against measurements. In 356 oxide cells both constants were a median 2% above those of a method in VASP, whose static constant erred by about 25% against measured oxides. That one was 1.6 to 1.8 times too high for five of nine films with much La or Zr, and only 0.4 to 0.6 of the four highest measured constants, those of Nb₂O₅, SrTa₂O₆, LaLuO₃ and a bismuth borate.", "electronic_dielectric_constant": 3.6, "static_dielectric_constant": 13.5, "mean_born_charges_e": {"Al": 3.08, "Nb": 5.23, "O": -2.08}}, "run_times": ["r²SCAN+rVV10 relaxation, perturbation theory with a field and Allen–Feldman sums in our DFT code (100 atoms): 423 s on 16 vCPUs (AMD EPYC)."]}